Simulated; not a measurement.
{"formula": "AgMgGaSe3", "space_group": "Cm", "property": "second-order optical susceptibility", "method": {"name": "r²SCAN perturbation theory to third order, for the electrons at low frequency with the ions held, on the structure from r²SCAN+rVV10", "program": "The DFT code, with our own scripts for the figures over directions", "known_error": "In our tests on CdTe, ZnGeP₂, GaAs and ZnO, whose gaps in r²SCAN are under 1.5 eV, the largest entries were 1.2, 1.2, 1.35 and 3.2 times those measured with infrared light (ZnO's by Zu et al., arXiv:2304.14532), and a smaller entry was far rougher."}, "notes": ["The response has local fields but no excitons, and keeps r²SCAN's own gap, which is about 0.8 eV on its k-mesh, though a mesh can miss the band edges.", "d is half of χ⁽²⁾, in Voigt's notation with x along a, y along b and z normal to both. Symmetry, and Kleinman's at low frequency, gives the entries that aren't listed, and all change sign in the inverted crystal.", "A powder's d is Kurtz and Perry's root mean square over orientations, which ignores phase matching. The largest d is a size, without its sign.", "The remaining notes are on the crystal's structure and ground state.", "r²SCAN+rVV10 puts Cu's and Ag's filled d levels too high, so such a compound's gap is typically 0.6 to 1.1 eV too narrow, and can close."], "values": {"powder_d_pm_per_V": 24.5, "largest_d_with_pump_and_harmonic_polarised_alike_pm_per_V": 44.4, "light_polarised_for_that_d": "at θ = 28° from z and φ = 0° from x", "d_pm_per_V": {"d11": -31.4, "d33": 24.3, "d13": 20.8, "d31": 13.9, "d12": -9.76, "d32": 5.49}, "refractive_indices_for_light_polarised": {"at θ = 42° from z and φ = 0° from x": 2.481, "at θ = 48° from z and φ = 180° from x": 2.51, "along b": 2.542}, "miller_ratio_pm_per_V": 0.164}, "structure": {"cell": {"a": 13.7, "b": 4.051, "c": 6.013, "beta": 115.65}, "sites": [["Ag", "2a", 0, 0, 0], ["Mg", "2a", 0.3271, 0, 0.3167], ["Ga", "2a", 0.6588, 0, 0.6695], ["Se", "2a", 0.1665, 0, 0.4377], ["Se", "2a", 0.4977, 0, 0.7179], ["Se", "2a", 0.8182, 0, 0.0538]], "relaxed_in": "r²SCAN+rVV10", "starting_structure": "a calculated one, made by putting other elements into a structure from the Materials Project or the Crystallography Open Database and relaxing it with the learned potential PET-OMat"}, "ground_state": {"method": "r²SCAN+rVV10", "program": "dft", "energy_above_hull_meV_per_atom": 37, "magnetic_order": "none"}, "notes_on_the_results": {"notes": ["Miller's ratio is the powder's d over the cube of the mean linear susceptibility. The run bounds its own numerical error at 0.38 pm/V in an entry of d."]}, "run_times": {"this_property": ["r²SCAN DFPT Raman tensors and χ⁽²⁾ with their ground state (6 atoms, 144 k-points, 700-point k-mesh for the density and further k-points of its own for the field's response): 8.6 min on 16 vCPUs (AMD EPYC)."]}}